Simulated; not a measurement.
{"formula": "Ba3YInS6", "space_group": "R-3c", "property": "Seebeck coefficient against doping and temperature", "of": {"carriers": "holes"}, "method": {"name": "Boltzmann equation at a constant relaxation time, on r²SCAN's bands with spin–orbit coupling and without rVV10", "program": "The DFT code and BoltzTraP2 26.3.1", "known_error": "In our only tests with gaps over 1 eV in r²SCAN, on three oxides and TiCoSb, whose gaps reach 2.2 eV, it fell short of all 14 measured coefficients, typically by a third. Our checks add no k-points between the lines that a note describes, so a value can occasionally be off by several times what they show, above all where many bands cross near an edge, as in a supercell."}, "notes": ["Each mass is that of one parabolic band with as many holes and the same conductivity or Seebeck coefficient.", "The values without an axis are for grains of all orientations side by side.", "While one sign of carrier conducts, the coefficient depends on how the relaxation time changes with energy, and not on its length. The second set of values has scattering in proportion to the density of states, which in doped crystals missed measurements by more, nearly always falling short, and sometimes had the wrong sign.", "Doping only moves the Fermi level in the static crystal's bands, which is crude at 10²¹ per cm³. Phonon drag and polarons are left out, and whether the crystal can be so doped or so heated isn't calculated.", "The remaining notes are on the crystal's structure and ground state.", "The gap in r²SCAN+rVV10 is typically 20 to 30% too narrow, by our tests."], "caution": "Some of these results are doubtful; see the notes after them.", "values": {"net_doping_per_cm3": [1e+18, 1e+19, 1e+20, 1e+21], "seebeck_coefficient_microvolt_per_K": {"300 K": [685, 487, 292, 111], "600 K": [766, 568, 370, 179], "900 K": [812, 614, 416, 221]}, "seebeck_coefficient_with_scattering_by_density_of_states_microvolt_per_K": {"300 K": [620, 422, 230, 66], "600 K": [716, 517, 320, 135], "900 K": [771, 573, 375, 185]}, "seebeck_coefficient_by_axis_microvolt_per_K": {"a": {"300 K": [681, 483, 288, 112], "600 K": [770, 572, 374, 185], "900 K": [816, 618, 420, 225]}, "c": {"300 K": [692, 494, 297, 108], "600 K": [759, 560, 362, 167], "900 K": [804, 606, 408, 213]}}, "conductivity_over_relaxation_time_1e18_per_ohm_m_s": {"300 K": [0.014, 0.14, 1.4, 11], "600 K": [0.0097, 0.097, 0.95, 8.4], "900 K": [0.0073, 0.073, 0.73, 6.7]}, "conductivity_over_relaxation_time_by_axis_1e18_per_ohm_m_s": {"a": {"300 K": [0.014, 0.14, 1.4, 11], "600 K": [0.0095, 0.094, 0.93, 8.2], "900 K": [0.0073, 0.073, 0.73, 6.7]}, "c": {"300 K": [0.015, 0.15, 1.5, 13], "600 K": [0.01, 0.1, 0.99, 8.6], "900 K": [0.0073, 0.073, 0.73, 6.6]}}, "fermi_level_below_the_valence_band_top_eV": {"300 K": [-0.14, -0.08, -0.02, 0.06], "600 K": [-0.35, -0.23, -0.11, 0.02], "900 K": [-0.58, -0.4, -0.22, -0.03]}, "conductivity_mass_in_electron_masses": {"300 K": [2.0, 2.0, 2.0, 2.5], "600 K": [2.9, 2.9, 3.0, 3.4], "900 K": [3.8, 3.8, 3.9, 4.2]}, "seebeck_mass_in_electron_masses": {"300 K": [4.4, 4.4, 4.4, 4.1], "600 K": [4.1, 4.1, 4.1, 4.0], "900 K": [3.9, 3.9, 3.9, 3.8]}, "highest_power_factor_over_relaxation_time_1e10_W_per_m_K2_s": {"300 K": 17, "600 K": 27, "900 K": 33}, "doping_at_that_power_factor_per_cm3": {"300 K": 4e+20, "600 K": 1e+21, "900 K": 1e+21}, "seebeck_coefficient_at_that_power_factor_microvolt_per_K": {"300 K": 171, "600 K": 179, "900 K": 221}, "gap_of_these_bands_eV": 2.94}, "structure": {"cell": {"a": 12.099, "c": 13.781}, "sites": [["Ba", "18e", 0.3812, 0, 0.25], ["Y", "6a", 0, 0, 0.25], ["In", "6b", 0, 0, 0], ["S", "36f", 0.0277, 0.1836, 0.3826]], "relaxed_in": "r²SCAN+rVV10", "starting_structure": "a guess, made by putting other elements into another crystal's structure, and relaxing or resizing it with learned potentials"}, "ground_state": {"method": "r²SCAN+rVV10", "program": "dft", "energy_above_hull_meV_per_atom": 0, "magnetic_order": "none"}, "notes_on_the_results": {"notes": ["The bands have a gap of 2.94 eV, against a gap of 2.94 eV without spin–orbit coupling.", "Within 0.3 eV of their top, the valence bands have maxima at the zone-boundary point k = (0.5, 0.5, 0) (3 valleys), at the zone-boundary point k = (0.5, 0.5, 0) (3 valleys, 0.04 eV lower), at a point near k = (0, 0.13, 1.06) (2 valleys, 0.13 eV lower), at the zone-boundary point k = (0, 1, 0.5) (one valley, 0.17 eV lower) and further off at other points. Here k is in the reciprocal axes of the conventional cell. Valleys with a barrier of under 15 meV between them count as one. Where two bands cross, the interpolation can make the crossing look like a valley.", "The sums count the calculated bands' states within 1.2 eV of the band edges, with BoltzTraP2's limit on the Fermi function's argument (fd._FD_XMAX) set to 60. For the second set, our script finds the mean squared velocity at each energy in bins of 0.005 meV, on up to eight randomly shifted k-meshes.", "BoltzTraP2 interpolated the bands from 551 k-points that symmetry leaves distinct, and misses further points near the edges by about 1 meV. The crystal's lattice planes lie up to 8.3 Å apart, so each k-point near a band edge was put on a line of 16 across the zone, at right angles to those planes. As a check, the sums were repeated with lines of half as many, with other random shifts. That changes the given tables of Seebeck coefficients and conductivities by 4% or less, with a coefficient's size taken as at least 86 μV/K and at most 500.", "The highest power factor is sought among the dopings of 10¹⁷ to 10²¹ per cm³ that give the coefficient the carriers' own sign, and leave the Fermi level within 0.5 eV of the gap. At 600 and 900 K it is still rising at one of those limits."]}, "run_times": {"this_property": ["r²SCAN single point, 2 runs (22 atoms): 16 s (3×3×3 k-mesh) and 26 s (80 k-points) on 4 vCPUs (AMD EPYC).", "r²SCAN single point with band energies (22 atoms, 3×3×3 k-mesh, bands at 27 k-points): 17 s on 16 vCPUs (AMD EPYC).", "r²SCAN single point with band energies (22 atoms, 3×3×3 k-mesh, bands at 9 k-points): 17 s on 4 vCPUs (AMD EPYC).", "r²SCAN+SOC single point with band energies, 3 runs (22 atoms, 3×3×3 k-mesh): from 25 s (bands at 3 k-points) to 36 s (bands at 61 k-points) on 16 vCPUs, summing to 87 s.", "r²SCAN+SOC single point with band energies, 3 runs (22 atoms, 3×3×3 k-mesh): from 5.0 min (bands at 171 k-points) to 6.5 min (bands at 170 k-points) on 16 vCPUs (Intel Xeon), summing to 18 min.", "BoltzTraP2, band interpolation and Boltzmann transport, 2 runs (22 atoms, 25 bands): 31 s (244 irreducible k-points) and 33 s (551 irreducible k-points) on 4 vCPUs (Intel Xeon).", "BoltzTraP2, band interpolation and search for valleys (22 atoms, 25 bands, 46 irreducible k-points): 2 s on 4 vCPUs (AMD EPYC).", "Together these used 5.3 vCPU-hours."]}}